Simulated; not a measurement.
{"formula": "Ca2ZnBiSb", "space_group": "Cmc2_1", "property": "Mössbauer parameters", "of": {"nucleus": "121Sb"}, "method": {"name": "r²SCAN+rVV10", "program": "dft", "known_error": "In our tests its isomer shifts missed 16 measured ones by 0.5 mm/s on average, and its quadrupole couplings missed 83 measured ones of various elements, three of them Sb's, by 10% in the median."}, "notes": ["The parameters are for atoms at rest. Velocities are for the γ ray of 37.13 keV. The coupling is eQVzz, for the ground level's tabulated quadrupole moment Q of −543 mb (Stone, IAEA, INDC(NDS)-0833, 2021).", "The isomer shift is against InSb, from the density at the nucleus by a straight line that is fitted to the measured shifts of 16 sites. In our tests that line put InSb itself at +0.47 mm/s, and not at zero. How well it ranks similar crystals hasn't been tested.", "Spin–orbit coupling is left out, which can move the gradients at and beside Bi and Sb. In our tests it moved some heavy elements' by next to nothing, and Bi's in Bi₂Se₃ by over half.", "The remaining notes are on the crystal's structure and ground state.", "Without spin–orbit coupling, the gap in r²SCAN+rVV10 of a compound of Pb, Bi or Po can be far wider than the real one, as it is in PbTe and Bi₂Te₃.", "With spin–orbit coupling a gap in r²SCAN+rVV10 is usually too narrow, so it needn't be nearer the real one than the gap without."], "structure": {"cell": {"a": 4.579, "b": 17.199, "c": 7.186}, "sites": [["Ca", "4a", 0, 0.0167, 0], ["Ca", "4a", 0, 0.1993, 0.2861], ["Zn", "4a", 0, 0.4101, 0.16], ["Bi", "4a", 0, 0.1705, 0.7607], ["Sb", "4a", 0, 0.4324, 0.779]], "relaxed_in": "r²SCAN+rVV10", "starting_structure": "a calculated one from the Open Quantum Materials Database"}, "values": {"sites": {"Sb": {"isomer_shift_mm_per_s": 1.18, "quadrupole_coupling_mm_per_s": -6.5, "Vzz_1e21_V_per_m2": 14.8, "asymmetry": 0.77, "Vzz_axis": "at 42° to its shortest bond (to Zn)"}}}, "ground_state": {"method": "r²SCAN+rVV10", "program": "dft", "energy_above_hull_meV_per_atom": 0, "magnetic_order": "none"}, "notes_on_the_results": {"notes": ["By Löwdin's projections, Sb's valence shell holds 1.61 s and 4.28 p electrons, of which the p orbital along the axis of Vzz holds 1.38 electrons, and the two across it 1.45 each on average. These counts move charge from anions to cations, so they compare only between sites with like neighbours, and to about 0.03 electron. In our tests an imbalance of under 0.2 electron followed the gradient poorly. In a few test crystals an s electron was worth about −19 mm/s of shift, and a p electron +1."]}, "run_times": {"this_property": ["r²SCAN+rVV10 single point with electric field gradients (10 atoms, 160 k-points): 29 s on 4 vCPUs (AMD EPYC).", "r²SCAN+rVV10 single point (10 atoms, 160 k-points): 48 s on 4 vCPUs (AMD EPYC).", "Together these used 5.1 vCPU-minutes."]}}